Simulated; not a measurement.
{"formula": "CsKWSe4", "space_group": "P2_1/m", "property": "orbital make-up of the electronic states", "method": {"name": "r²SCAN+rVV10, with Löwdin's projections of the states", "program": "our DFT code", "known_error": "In our tests on 61 crystals, our DFT code and VASP agreed within 0.05 eV on a centre and 1 point on a share nine times in ten, but another choice of orbitals often changes a share by 10 to 60% of itself, and typically moves a centre by 0.1 eV, or by 0.3 for an early metal's d and 0.7 for a metal's p."}, "notes": ["Our DFT code projects the states on free atoms' orbitals, made orthogonal by Löwdin's method, and our own script averages over energy, so counts and shares are approximate.", "A shell's centre is the mean energy of the middle 80% of its filled states, over all its element's atoms, and its marks are the means around their 10% and 90% points. Its count includes its share of the bonds, so a formally empty shell has one too.", "Energies are from the valence-band top, and states are counted down to −17 eV. A shell may have gaps between its marks, so its centre is a mean and needn't be a level. Weight in a distant band can pull a mark far out, and the centre too.", "The shares of the highest filled and the lowest empty state are means over any states that are degenerate with them. Those within 0.3 eV can differ, since a flatter band nearby can outweigh that state.", "The rest of the states lies in shells that aren't named, such as most elements' outer s, or in no orbital, as between the atoms. Most metals' empty p shells aren't projected on, so their neighbours' counts and shares take in part of that weight.", "The empty d shell of Cs isn't projected on, so the other atoms' shares take in part of that weight.", "These states are calculated without spin–orbit coupling, which would split Cs 5p, Se 4p and W 5d.", "The remaining notes are on the crystal's structure and ground state.", "The gap in r²SCAN+rVV10 is typically 20 to 30% too narrow, by our tests."], "values": {"filled_shells": {"Cs 5p": {"electrons_per_atom": 6.0, "centre_eV": -7.83, "lower_mark_eV": -7.9, "upper_mark_eV": -7.7}, "K 3p": {"electrons_per_atom": 6.0, "centre_eV": -13.28, "lower_mark_eV": -13.4, "upper_mark_eV": -13.0}, "W 5d": {"electrons_per_atom": 4.7, "centre_eV": null, "lower_mark_eV": null, "upper_mark_eV": -2.4}, "Se 4p": {"electrons_per_atom": 4.6, "centre_eV": -1.92, "lower_mark_eV": -3.4, "upper_mark_eV": -0.4}}, "shares_within_0.3_eV_of_the_valence_band_top_percent": {"Se 4p": 98, "W 5d": 1, "the rest": 2}, "shares_within_0.3_eV_of_the_conduction_band_bottom_percent": {"W 5d": 55, "Se 4p": 37, "the rest": 9}, "shares_of_the_highest_filled_state_percent": {"Se 4p": 99, "the rest": 1}, "shares_of_the_lowest_empty_state_percent": {"W 5d": 57, "Se 4p": 33, "the rest": 10}}, "structure": {"cell": {"a": 6.708, "b": 7.255, "c": 10.101, "beta": 107.49}, "sites": [["Cs", "2e", 0.254, 0.25, 0.3927], ["K", "2e", 0.6891, 0.25, 0.9855], ["W", "2e", 0.1212, 0.25, 0.7833], ["Se", "2e", 0.1963, 0.25, 0.0241], ["Se", "2e", 0.7639, 0.25, 0.6748], ["Se", "4f", 0.2697, 0.5072, 0.7157]], "relaxed_in": "r²SCAN+rVV10", "starting_structure": "a calculated one from the Alexandria database"}, "ground_state": {"method": "r²SCAN+rVV10", "program": "our DFT code", "energy_above_hull_meV_per_atom": 0, "magnetic_order": "none"}, "notes_on_the_results": {"notes": ["Part of W 5d lies far down, among the s bands, which pull its lower mark down to −7.0 eV, and can pull its centre too, which comes out at −2.89 eV, so neither is given as a value.", "The highest energy at which Cs 5p holds most of the states is −7.72 eV, and the next band begins 3.75 eV above that. The highest energy at which K 3p holds most of the states is −13.22 eV, and the next band begins 0.40 eV above that."]}, "run_times": {"this_property": ["Our DFT code, r²SCAN+rVV10 single point with density of states (14 atoms, 48 k-points, 432-point k-mesh for the density of states): 76 s on 16 vCPUs (Intel Xeon)."]}}